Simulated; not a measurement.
{"formula": "Ba2Mg(BO3)2", "space_group": "R-3m", "property": "infrared spectrum", "method": {"name": "r²SCAN, from the harmonic vibrations at Γ and the Born charges", "program": "dft", "known_error": "In our tests of r²SCAN on 200 measured infrared and Raman lines of 41 crystals, half of the frequencies were within 1.6% and nine in ten within 7%, soft ones worst, but no intensity was compared with a measurement."}, "notes": ["By symmetry, the optical modes are 4A1g + 5Eg, seen in Raman spectra alone; 4A2u + 5Eu, seen in infrared spectra alone; and A1u + A2g, seen in neither.", "The lines are at their harmonic, transverse frequencies. Stability away from Γ wasn't calculated. Only some are described one by one, mostly the strongest. Intensities are areas, averaged over directions and for a mole of the formula as it's written. A relative one has the largest as 100, and is null where symmetry forbids the line. Brackets give the direction of the field that is absorbed. Only the main shares of the kinetic energy are given. A line with no motion named may still stretch bonds.", "The remaining notes are on the crystal's structure and ground state.", "The gap in r²SCAN is typically 20 to 30% too narrow, by our tests."], "structure": {"cell": {"a": 5.352, "c": 16.565}, "sites": [["Ba", "6c", 0, 0, 0.2238], ["Mg", "3a", 0, 0, 0], ["B", "6c", 0, 0, 0.4101], ["O", "18h", 0.1495, 0.8505, 0.5908]], "relaxed_in": "r²SCAN", "starting_structure": "a measured one from the Crystallography Open Database"}, "values": {"infrared_active_lines": 9, "strongest_line_cm-1": 1228, "its_intensity_km_per_mol": 4477, "total_intensity_km_per_mol": 7830, "highest_polar_longitudinal_frequency_cm-1": 1330, "lines": [{"frequency_cm-1": 62, "symmetry": "Eg", "relative_intensity": null, "raman_active": true, "kinetic_energy": "O 49%, Ba 46%"}, {"frequency_cm-1": 126, "symmetry": "A2u (∥ c)", "relative_intensity": 8, "raman_active": false, "kinetic_energy": "O 54%, Ba 33%", "motion": "shifts BO₃ groups"}, {"frequency_cm-1": 181, "symmetry": "Eu (⊥ c)", "relative_intensity": 16, "raman_active": false, "kinetic_energy": "O 46%, Ba 32%"}, {"frequency_cm-1": 318, "symmetry": "Eu (⊥ c)", "relative_intensity": 34, "raman_active": false, "kinetic_energy": "Mg 73%, O 25%", "motion": "stretches Mg–O"}, {"frequency_cm-1": 337, "symmetry": "A2u (∥ c)", "relative_intensity": 7, "raman_active": false, "kinetic_energy": "Mg 91%", "motion": "stretches Mg–O"}, {"frequency_cm-1": 587, "symmetry": "Eu (⊥ c)", "relative_intensity": 3, "raman_active": false, "kinetic_energy": "O 91%", "motion": "bends BO₃ groups"}, {"frequency_cm-1": 748, "symmetry": "A2u (∥ c)", "relative_intensity": 7, "raman_active": false, "kinetic_energy": "B 83%, O 17%", "motion": "bends BO₃ groups"}, {"frequency_cm-1": 1228, "symmetry": "Eu (⊥ c)", "relative_intensity": 100, "raman_active": false, "kinetic_energy": "B 76%, O 24%", "motion": "stretches B–O antisymmetrically"}], "all_absorbing_lines_cm-1": [126, 181, 263, 318, 337, 587, 748, 925, 1228], "their_relative_intensities": [8, 16, 0, 34, 7, 3, 7, 0, 100]}, "ground_state": {"method": "r²SCAN", "program": "dft", "energy_above_hull_meV_per_atom": 0, "magnetic_order": "none"}, "notes_on_the_results": {"notes": ["The Born charges, as means over directions and each element's atoms, are 2.77 for Ba, 2.29 for Mg, 1.91 for B and −1.94 for O."]}, "run_times": {"this_property": ["r²SCAN DFPT Γ-point phonons, permittivity and Born charges with their ground state (11 atoms, 108 k-points): 22 s on one H100 GPU."]}}